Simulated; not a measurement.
{"formula": "HgTe", "space_group": "F-43m", "property": "the elastic constants, and the bulk, shear and Young's moduli", "method": {"name": "small strains, starting from the crystal as relaxed in vdW-DF2", "program": "VASP 6.6.1", "run_in": "vdW-DF2", "as_run": ["VASP strained the relaxed crystal, in vdW-DF2."], "in_general": "The cell is strained slightly along each independent direction, its atoms are relaxed, and the elastic constants are read from the stresses, in the ground state's own method and magnetic order. The moduli are Hill's means for a dense polycrystal at 0 K. They say how a perfect crystal gives at first, and nothing of when it yields or breaks. Our DFT code, VASP or ABINIT gives the forces and stresses, and our own scripts fit the constants to them. Outside our DFT code they also relax the atoms, and they correct VASP's stress for its cutoff."}, "notes": ["VASP strained the relaxed crystal, in vdW-DF2."], "values": {"bulk_modulus_in_GPa": 26, "shear_modulus_in_GPa": 9, "Young's_modulus_in_GPa": 24}, "structure": {"cell": {"a": 6.897}, "sites": [["Hg", "4a", 0, 0, 0], ["Te", "4c", 0.25, 0.25, 0.25]], "relaxed_in": "vdW-DF2", "starting_structure": "a measured one from the Crystallography Open Database"}, "notes_on_the_results": {"notes": ["Elastic constants in GPa (atoms relaxed under strains of about 2%): C₁₁ = 32.1, C₁₂ = 22.6, C₄₄ = 13.6.", "A polycrystal, by Hill's mean: bulk modulus 25.7 GPa, shear modulus 8.9 GPa, Young's modulus 24.0 GPa, Poisson's ratio 0.34."]}, "run_times": {"this_calculation": ["The learned potential PET-OMat, finite-difference Hessian to precondition DFT's relaxation, 2 runs (2 atoms): 11 to 12 s each on 4 vCPUs (AMD EPYC).", "VASP, vdW-DF2 relaxation in a fixed cell for the elastic constants, 2 runs (2 atoms, 17×17×17 k-mesh, 3 steps): 3.6 to 5.8 min each on 16 vCPUs.", "Together these used 2.5 vCPU-hours."]}}